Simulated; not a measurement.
{"formula": "MgO2", "space_group": "Pa-3", "property": "refractive index and optical absorption", "method": {"name": "r²SCAN by independent particles, moved to HSE06's gap, without excitons, local fields, phonons or spin–orbit coupling", "program": "dft", "known_error": "In our tests on 54 crystals with direct gaps over 1.2 eV, it missed the refractive index measured below the gap by 3% on average, while Abbe numbers were about a quarter too high, and absorption near the edge was often only half the measured."}, "notes": ["The onsets share the error of HSE06's gap. In our tests on 19 crystals other than halides to which it gave over 6 eV, HSE06 missed the measured gap, mostly an edge of absorption, by 0.65 eV on average, and was usually too narrow.", "Coordinates of k are in the reciprocal axes of the conventional cell.", "The remaining notes are on the crystal's structure and ground state.", "The gap in r²SCAN is typically 20 to 30% too narrow, by our tests."], "structure": {"cell": {"a": 4.834}, "sites": [["Mg", "4a", 0, 0, 0], ["O", "8c", 0.4112, 0.4112, 0.4112]], "relaxed_in": "r²SCAN", "starting_structure": "a calculated one from the Materials Project"}, "values": {"refractive_index_at_long_wavelengths": 1.66, "electronic_permittivity": 2.76, "refractive_index_at_589_nm": 1.67, "abbe_number": 67, "onset_of_direct_absorption_at_1_per_μm_eV": 6.5, "onset_above_band_gap_eV": 0.14, "onset_of_direct_absorption_at_10_per_μm_eV": 6.64, "direct_absorption_at_589_nm_per_μm": 0, "efficiency_of_an_ideal_solar_cell_0.5_μm_thick_by_direct_absorption_percent": 0.0}, "ground_state": {"method": "r²SCAN", "program": "dft", "energy_above_hull_meV_per_atom": 121, "magnetic_order": "none"}, "notes_on_the_results": {"notes": ["Every transition is moved up by 1.67 eV, which makes the least direct gap 6.49 eV, as in HSE06. The band gap in HSE06 is 6.35 eV, and without phonons nothing is absorbed between the two.", "The transition across r²SCAN's least direct gap, at a point near k = (0.39, 0, 0), is forbidden or nearly so: its Kane energy 2|p|²/m is under 0.01 eV. No transition at that point up to 3.0 eV higher has a mean Kane energy of 1 eV.", "Up to 13 eV, the mean ε₂, smoothed, has peaks of 2.0 at 7.4 eV, 4.5 at 10.5 eV and 7.0 at 12.8 eV."]}, "run_times": {"this_property": ["HSE06 single point with band energies (12 atoms, 54 k-points, bands at 2 k-points): 13 s on 16 vCPUs (AMD EPYC).", "r²SCAN single point with independent-particle optics, 2 runs (12 atoms, 128 k-points): 3 s (1 k-point for the optics, 20 empty bands) and 21 s (29 empty bands) on 4 vCPUs (AMD EPYC).", "Together these used 5.1 vCPU-minutes."]}}